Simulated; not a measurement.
{"formula": "Ca3Ru", "space_group": "Cmcm", "property": "orbital make-up of the electronic states", "method": {"name": "r²SCAN+rVV10, with Löwdin's projections of the states", "program": "our DFT code", "known_error": "In our tests on 61 crystals, our DFT code and VASP agreed within 0.05 eV on a centre and 1 point on a share nine times in ten, but another choice of orbitals often changes a share by 10 to 60% of itself, and typically moves a centre by 0.1 eV, or by 0.3 for an early metal's d and 0.7 for a metal's p."}, "notes": ["Our DFT code projects the states on free atoms' orbitals, made orthogonal by Löwdin's method, and our own script averages over energy, so counts and shares are approximate.", "A shell's centre is the mean energy of the middle 80% of its filled states, over all its element's atoms, and its marks are the means around their 10% and 90% points. Its count includes its share of the bonds, so a formally empty shell has one too.", "Energies are from the Fermi level, and states are counted down to −12 eV. A shell may have gaps between its marks, so its centre is a mean and needn't be a level. Weight in a distant band can pull a mark far out, and the centre too.", "Densities of states are of both spins, and are converged to about 5%, except beside narrow peaks and in dips. Those at the Fermi level are averaged over about 0.1 eV, so beside a steep edge they take in its tail.", "The rest of the states lies in shells that aren't named, such as most elements' outer s, or in no orbital, as between the atoms. Most metals' empty p shells aren't projected on, so their neighbours' counts and shares take in part of that weight.", "The empty d shell of Ca is projected on for the shares, and not for the counts.", "The d shell of Ca is wide enough to take in part of the neighbours' states, so its weight at the Fermi level can be too high."], "values": {"filled_shells": {"Ru 4d": {"electrons_per_atom": 8.4, "centre_eV": -1.09, "lower_mark_eV": -1.6, "upper_mark_eV": -0.6}}, "states_at_the_fermi_level_per_eV_per_atom": 0.56, "mean_states_per_eV_per_atom_in_ranges_from_the_fermi_level": {"−1.5 to 0 eV": 1.63, "−0.3 to 0 eV": 0.53, "0 to 0.3 eV": 0.57, "0 to 1.5 eV": 0.76}, "shares_at_the_fermi_level_percent": {"Ca 3d": 45, "Ru 4d": 23, "the rest": 32}, "states_at_the_fermi_level_per_eV_per_atom_of_its_element": {"Ca 3d": 0.34, "Ru 4d": 0.51}}, "structure": {"cell": {"a": 3.809, "b": 13.126, "c": 9.322}, "sites": [["Ca", "4c", 0, 0.0752, 0.25], ["Ca", "8f", 0, 0.3463, 0.0655], ["Ru", "4c", 0, 0.736, 0.25]], "relaxed_in": "r²SCAN+rVV10", "starting_structure": "a calculated one from the Alexandria database"}, "ground_state": {"method": "r²SCAN+rVV10", "program": "our DFT code", "energy_above_hull_meV_per_atom": 149, "magnetic_order": "none"}, "notes_on_the_results": {"notes": ["Within 1.5 eV of the Fermi level the density of states, per eV and atom and averaged over about 0.1 eV, is highest (3.46) at −0.95 eV. It stays above half of that from −1.13 to −0.78 eV. Within 1.5 eV of the Fermi level it is lowest (0.53) at −0.15 eV."]}, "run_times": {"this_property": ["Our DFT code, r²SCAN+rVV10 single point with density of states, 2 runs (8 atoms, 400 k-points, 2,268-point k-mesh for the density of states): 58 to 64 s each on 16 vCPUs (Intel Xeon).", "Of these, the runs added for the analysis of the shells (methods run: r²SCAN+rVV10) used 17 vCPU-minutes.", "Of these, the runs added for the analysis of the Fermi level (methods run: r²SCAN+rVV10) used 15 vCPU-minutes.", "A calculation may also rest on runs that weren't added for it."]}}